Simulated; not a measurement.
{"formula": "RbNbOI4", "space_group": "C2", "property": "refractive index and optical absorption", "method": {"name": "r²SCAN+rVV10 by independent particles, moved to HSE06's gap, without excitons, local fields, phonons or spin–orbit coupling", "program": "dft", "known_error": "In our tests on 54 crystals with direct gaps over 1.2 eV, it missed the refractive index measured below the gap by 3% on average, while Abbe numbers were about a quarter too high, and absorption near the edge was often only half the measured."}, "notes": ["Local fields would lower the index and the absorption most for light polarised perpendicular to its layers. In our tests on four layered semiconductors, that index less the one within the layers was 0.2 to 0.6 too high, so a large birefringence may be half the real one, and a small one many times too small or of the wrong sign. If p, d or f levels of I form a band edge, spin–orbit coupling mixes them, which can brighten a weak or forbidden transition, though not one that parity forbids, and can shrink the spread between polarisations.", "The onsets share the error of HSE06's gap. We have no test on such crystals, and in our tests on other compounds of early transition metals HSE06 was usually wider than the measured gap, mostly an edge of absorption, by 0.4 to 1.0 eV.", "The remaining notes are on the crystal's structure and ground state.", "With spin–orbit coupling a gap in r²SCAN+rVV10 is usually too narrow, so it needn't be nearer the real one than the gap without."], "caution": "Some of these results are doubtful; see the notes after them.", "values": {"refractive_index_at_long_wavelengths": 2.38, "electronic_permittivity": 5.71, "refractive_index_at_589_nm": 2.88, "refractive_index_at_589_nm_by_polarisation": {"along b": 2.29, "at 3° from a": 3.26, "nearly perpendicular to the ab plane": 3.09}, "birefringence_at_long_wavelengths": 0.488, "birefringence_at_589_nm": 0.969, "abbe_number": null, "onset_of_direct_absorption_at_1_per_μm_eV": 1.83, "onset_above_band_gap_eV": 0.24, "onset_of_direct_absorption_at_10_per_μm_eV": 2.01, "direct_absorption_at_589_nm_per_μm": 18, "efficiency_of_an_ideal_solar_cell_0.5_μm_thick_by_direct_absorption_percent": 23.5}, "structure": {"cell": {"a": 14.423, "b": 4.119, "c": 8.389, "beta": 107.33}, "sites": [["Rb", "2a", 0, 0, 0], ["Nb", "2b", 0, 0.5763, 0.5], ["O", "2b", 0, 0.0018, 0.5], ["I", "4c", 0.1417, 0.4965, 0.3405], ["I", "4c", 0.1464, 0.4985, 0.8036]], "relaxed_in": "r²SCAN+rVV10", "starting_structure": "a calculated one, made by putting other elements into a structure from the Materials Project or the Crystallography Open Database and relaxing it with the learned potential PET-OMat"}, "ground_state": {"method": "r²SCAN+rVV10", "program": "dft", "energy_above_hull_meV_per_atom": 11, "magnetic_order": "none"}, "notes_on_the_results": {"notes": ["Every transition is moved up by 0.57 eV, which makes the least direct gap 1.62 eV, as in HSE06. The band gap in HSE06 is 1.58 eV, and without phonons nothing is absorbed between the two.", "The transition across r²SCAN+rVV10's least direct gap, at Γ, is weak: its Kane energy 2|p|²/m is 0.01 eV, as a mean over polarisations. The first transition at that point whose mean Kane energy is 1 eV or more lies 2.41 eV higher.", "Some polarisation reaches 1 per μm at 1.79 eV, and at 2.07 eV all of them do, a spread of 0.28 eV. The first polarisation lies along a and the last along b, 90° apart.", "Up to 9 eV, the mean ε₂, smoothed by 0.1 eV, has 5 peaks, of which the lowest in energy and the most prominent are 4.4 at 2.1 eV, 4.8 at 2.5 eV, 4.2 at 4.7 eV and 5.6 at 7.9 eV.", "Light of 589 nm lies above the direct gap, so the index there is the real part of a complex one, which we haven't tested and which can change fast with the wavelength. The mean index doesn't rise from 656 nm to 486, where it is 3.03 and 2.43, so it has no Abbe number.", "The mean indices, the absorption, its onsets and the efficiency are from n and k averaged over the three principal polarisations, whose permittivities are the eigenvalues of the complex tensor. The electronic permittivity is the mean of those eigenvalues in the static limit, and so needn't be the mean index squared. At 589 nm the three polarisations have indices of 2.29, 3.07 and 3.29, and coefficients 4πk/λ of 1.3, 5.5 and 48 per μm. The principal polarisations aren't all linear here, so their indices differ from those of linear ones, which give the birefringence. The onsets that are given for single polarisations are for linear ones, which needn't be these. Where the polarisations differ much, a real film or powder can be far from their mean, depending on its grains' size and orientation.", "Sunlight (AM1.5G) offers 26.0 mA/cm² above the band gap of 1.58 eV, of which a film 500 nm thick on a mirror, with no reflection at its front, absorbs 20.0. With only the radiative loss of a perfect absorber with that gap, a film's efficiency would be 23.5%.", "Spin–orbit coupling, which is left out, narrows the least direct gap by 0.18 eV, and may move the onsets by as much.", "The remaining notes are on the crystal's structure and ground state.", "At its size, the gap in r²SCAN+rVV10 is typically 20 to 40% too narrow, by our tests, and can be under half the real one."]}, "run_times": {"this_property": ["HSE06 single point with band energies (7 atoms, 80 k-points, bands at 6 k-points): 74 s on 16 vCPUs (Intel Xeon).", "r²SCAN+rVV10 single point with independent-particle optics (7 atoms, 80 k-points, 95 bands, k·p interpolation between the k-points): 2.0 min on 4 vCPUs (Intel Xeon).", "r²SCAN+rVV10 single point with independent-particle optics (7 atoms, 80 k-points, 1 k-point for the optics, 18 empty bands): 64 s on 4 vCPUs (Intel Xeon).", "Together these used 32 vCPU-minutes."]}}